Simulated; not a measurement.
{"formula": "Cs2Cu2HfSe4", "space_group": "C222", "property": "relaxed structure and formation energy", "method": {"name": "r²SCAN+rVV10", "program": "dft"}, "notes": ["A learned potential took the relaxation's first steps, and DFT finished it. No distortion of lower symmetry was looked for, except any that an order of spins or orbitals brings, so the crystal may be unstable against one.", "The values with spin–orbit coupling rest on a further run, with no atom moved. All the others leave it out.", "The hull is built from a list of measured and predicted phases of these elements, in the same method. Most of those were relaxed by a learned potential and then loosely by DFT, which in a few left the potential's cell as it was.", "In our tests the cohesive energies of 22 transition metals missed by 0.4 eV per atom on average, and a compound carries its elements' errors in proportion.", "A label such as Cu1 counts that element's sites, in the structure's order.", "The formation energy is relative to bcc Cs, fcc Cu, hcp Hf and trigonal Se.", "Our list of phases has no other structure of this formula, so none was compared.", "r²SCAN+rVV10 puts Cu's and Ag's filled d levels too high, so such a compound's gap is typically 0.6 to 1.1 eV too narrow, and can close."], "values": {"formation_energy_eV_per_atom": -1.161, "energy_above_hull_meV_per_atom": 5, "cohesive_energy_eV_per_atom": 4.2, "band_gap_eV": 2.03, "gap_is_direct": false, "least_direct_gap_eV": 2.17, "density_g_per_cm3": 5.87, "volume_Å3_per_atom": 27.87, "magnetic_order": "none", "formation_energy_with_spin_orbit_eV_per_atom": -1.161, "band_gap_with_spin_orbit_eV": 2.01, "least_direct_gap_with_spin_orbit_eV": 2.16, "dimensions_of_bonding": 3, "is_polar": false, "nearest_neighbours_Å": {"Cu–Se": 2.49, "Hf–Se": 2.5, "Cs–Se": 3.66}, "neighbours": {"Cs": "8 Se at 3.66 to 3.74 Å [CsSe₈ cube]", "Cu1": "4 Se at 2.49 Å and 2 Hf at 2.95 Å [CuSe₄ tetrahedron]", "Cu2": "4 Se at 2.50 Å and 2 Hf at 2.95 Å [CuSe₄ tetrahedron, angles 107 to 113°]", "Hf": "4 Se at 2.50 Å and 4 Cu at 2.95 Å [HfSe₄ tetrahedron, angles 107 to 113°]", "Se": "2 Cu at 2.49 and 2.50 Å, 1 Hf at 2.50 Å and 4 Cs at 3.66 to 3.74 Å"}, "lowest_mixture_of_other_formulas": [{"formula": "Cs2HfSe3", "space_group": "Cmcm", "share_of_atoms": 0.333, "formation_energy_eV_per_atom": -1.623, "structure_is_by_analogy": true}, {"formula": "CsCuHfSe3", "space_group": "Cmcm", "share_of_atoms": 0.333, "formation_energy_eV_per_atom": -1.319, "structure_is_from": "OQMD"}, {"formula": "CsCu2Se2", "space_group": "I4/mmm", "share_of_atoms": 0.278, "formation_energy_eV_per_atom": -0.67, "structure_is_by_analogy": true}, {"formula": "Cu", "share_of_atoms": 0.056}], "energy_above_that_mixture_meV_per_atom": 5}, "structure": {"cell": {"a": 5.9, "b": 14.4, "c": 5.904}, "sites": [["Cs", "4k", 0.25, 0.25, 0.2585], ["Cu", "2a", 0, 0, 0], ["Cu", "2c", 0.5, 0, 0.5], ["Hf", "2b", 0, 0.5, 0], ["Se", "8l", 0.2515, 0.4046, 0.7496]], "relaxed_in": "r²SCAN+rVV10", "before_relaxation": {"source": "a calculated one, made by putting other elements into a structure from the Materials Project or the Crystallography Open Database and relaxing it with the learned potential PET-OMat", "space_group": "C222", "cell": {"a": 6.021, "b": 14.583, "c": 6.021}, "sites": [["Cs", "4k", 0.25, 0.25, 0.2575], ["Cu", "2a", 0, 0, 0], ["Cu", "2c", 0.5, 0, 0.5], ["Hf", "2b", 0, 0.5, 0], ["Se", "8l", 0.2479, 0.4054, 0.7527]]}}, "notes_on_the_results": {"notes": ["Through its 4 Se, each Cu shares edges with 2 Hf, and corners with 4 Cu (Cu–Se–Cu 113°). Through its 4 Se, Hf shares edges with 4 Cu. That count leaves out Cs.", "The relaxed crystal is itself among the listed phases, one from OQMD.", "No moments survive from a start with parallel spins.", "The band gap is indirect, from a point near k = (0, 0, 0.2) to the zone-boundary point k = (0, 1, 0). The least direct gap lies at the zone-boundary point k = (0, 1, 0). Here k is in the reciprocal axes of the conventional cell."], "on_the_method": {"known_error": "On compounds with a large volume per atom in our tests, it missed measured formation enthalpies by 0.06 eV per atom and volumes by 1.7% on average. Its competing phases and elements may have used any of our builds. Put on one zero, their energies agreed within 0.13 meV per atom in nine of ten, but about one magnetic run in fifty ended in another state."}}, "run_times": {"relaxation_and_ground_state": ["The learned potential PET-MAD, first guess at the structure, which DFT may not use (9 atoms): 12 s on 4 vCPUs (Intel Xeon).", "r²SCAN+rVV10 single point, 3 runs (9 atoms): from 9 s (36 k-points) to 17 s (160 k-points) on 4 vCPUs (AMD EPYC), summing to 40 s.", "r²SCAN+rVV10 relaxation (9 atoms, 36 k-points, 5 steps): 14 s on 4 vCPUs (AMD EPYC).", "r²SCAN+rVV10 single point with band energies (9 atoms, 36 k-points, bands at 64 k-points): 6 s on 16 vCPUs (AMD EPYC).", "r²SCAN+rVV10 single point with band energies (9 atoms, 36 k-points, bands at 11 k-points): 24 s on 4 vCPUs (Intel Xeon).", "r²SCAN+rVV10+SOC single point with band energies (9 atoms, 36 k-points, bands at 11 k-points): 16 s on 16 vCPUs (Intel Xeon).", "Together these used 12 vCPU-minutes."]}}